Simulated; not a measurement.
{"pair": "V–Ag", "atomic_numbers": [23, 47], "series": ["Short-range repulsion between V and another atom", "Short-range repulsion between Ag and another atom"], "about": "The energy of two neutral atoms as they're pushed together, over that of the separate atoms in the same method. It sets how an ion scatters and slows in plasma etching, sputtering and implantation. Each value is that of the lowest electronic state found with the nuclei at rest. A real collision can be too fast to stay in that state, and can eject electrons, and in a solid the neighbours change the last few eV.", "method": "All-electron calculations in PySCF, spin-unrestricted, with scalar relativity (spin-free X2C), Gaussian nuclei, density fitting and no spin–orbit coupling. The basis is Dyall's uncontracted all-electron triple-zeta one, to which we added even-tempered diffuse functions, and d and f functions in its gaps. It has no counterpoise correction. Of the functionals, r²SCAN is the main one, and only ωB97M-V has a term for dispersion.", "search": "At each distance r²SCAN searched the spins and the numbers of filled σ, π, δ and φ orbitals, in the like double-zeta basis, with real orbitals and the symmetry C2v. It moved one electron at a time, tried the neighbouring distances' configurations and orbitals, and tried opposite spins on the two atoms. The other methods ranked up to twelve of its configurations within 2 eV of its lowest, in that basis. Its own lowest few and each of theirs were then run in the triple-zeta basis, where each method gives its lowest. They all start from r²SCAN's orbitals, so they can miss a state that it puts higher or lacks, as where Hartree–Fock would part the two spins further, or slide into another of the same symmetry. No solution's stability was tested, so one may be a saddle point, and too high. For each free atom, up to eight within 2 eV were run in every method. A d-block atom was also run from every high-spin filling of its s and d orbitals, and of their hybrids. Under about 100 eV, Hartree–Fock then made a like search of its own for the pair, and gives the lower of its two results. MP2 and CCSD(T) weren't run on that search's states.", "correlated_methods": "CCSD(T) is unrestricted MP2 in the triple-zeta basis, plus the difference between CCSD(T) and MP2 in the double-zeta one, without its highest empty orbitals. For the pair it's the lowest over the configurations that are lowest in r²SCAN, ωB97M-V or MP2. A run with an amplitude over 0.6 has broken down, and isn't counted, for the pair or for an atom. CCSD(T) also needs the same Hartree–Fock determinant in both bases. So under 100 eV it isn't given where a jump in the difference between their MP2 correlation energies suggests otherwise, as at about 0.2% of points. MP2 and CCSD(T) correlate the outer 32 of the 70 electrons, and are given only at distances where a gap still lies between those and the rest. In MP2 tests of four heavy pairs that freeze shallow shells, that raised the repulsion by up to 4% at 20 to 110 eV, and by up to 16% at a few eV.", "formulas": "ZBL, Kr–C and Molière aren't calculations of this pair. They're the general screened Coulomb formulas that simulators of sputtering and implantation use, with the last two on Firsov's screening length, as in SDTrimSP's manual (Mutzke et al., report IPP 2019-02).", "numerical_checks": "A sample of 89 pairs was searched again, about twice as widely. Atoms with open d shells are the hardest to search, and there is one such atom in 39 of those pairs, and two in 14. Of the sample's 1845 distances, the second search was over 0.05 eV lower at 5 (at worst by 0.08 eV, for Mg–La at 2.2 Å, or 4% of its energy of 2.11 eV), and the first at 4 (at worst by 0.12 eV, for Br–Zr at 2 Å, or 7.1% of its energy of -1.67 eV). At 24 test geometries of 12 pairs, a much finer grid, exact integrals on the same density, and dropping fewer nearly dependent functions each moved r²SCAN's repulsion by at most 0.004 eV, and at most 0.7%.", "lab_check": "This sort of pair hasn't been checked against measurements, which we have only for pairs of noble gases. Pairs of noble gases missed our check against 26 curves of 14 pairs, which were fitted to the scattering of fast beams between 1954 and 1974, and mostly come from one review (Leonas, Sov. Phys. Usp. 15, 266 (1973)). At the middles of those curves, from 0.4 to 78 eV, r²SCAN's closest approach is off by a mean 5.4% (the mark was 5%, the signed mean is +3.7% and the worst 13%), CCSD(T)'s by 5.4% and the ZBL formula's by 9.7%. In its changes between pairs, of a mean 0.61 Å, r²SCAN is off by 21% (the mark was a third), with the right sign in 219 of the 222 over 0.1 Å.", "doubts": ["CCSD(T) puts the free V atom's configuration that is lowest in r²SCAN 0.3 eV over another. So the two methods' curves end in unlike atoms, and r²SCAN's last few eV are less sure, as are the formulas' errors against them.", "Some of these results are doubtful; see the notes after them."], "free_atoms_in_r²SCAN": {"V": {"spin": 5, "highest_filled_level_eV": -2.8, "spin_in_other_methods": {"ωB97M-V": 3, "Hartree–Fock": 3, "CCSD(T)": 3}}, "Ag": {"spin": 1, "highest_filled_level_eV": -4.94}}, "energies_eV": [{"distance_Å": 0.25, "r²SCAN": 11028.8, "LDA": 11002.6, "PBE0": 11022.8, "ωB97M-V": 11028.4, "Hartree–Fock": 11041.3, "ZBL": 11081.6, "Kr–C": 10800.4, "Molière": 10846.1}, {"distance_Å": 0.3, "r²SCAN": 7167.3, "LDA": 7147.1, "PBE0": 7163.1, "ωB97M-V": 7167.0, "Hartree–Fock": 7177.5, "MP2": 7172.4, "CCSD(T)": 7173.5, "ZBL": 7167.5, "Kr–C": 7023.7, "Molière": 7316.1}, {"distance_Å": 0.35, "r²SCAN": 4815.6, "LDA": 4799.2, "PBE0": 4812.7, "ωB97M-V": 4815.6, "Hartree–Fock": 4824.5, "MP2": 4818.5, "CCSD(T)": 4819.9, "ZBL": 4840.3, "Kr–C": 4757.6, "Molière": 5163.7}, {"distance_Å": 0.4, "r²SCAN": 3365.2, "LDA": 3351.6, "PBE0": 3363.1, "ωB97M-V": 3365.7, "Hartree–Fock": 3373.0, "MP2": 3367.9, "CCSD(T)": 3369.2, "ZBL": 3380.7, "Kr–C": 3324.6, "Molière": 3762.1}, {"distance_Å": 0.45, "r²SCAN": 2421.2, "LDA": 2409.3, "PBE0": 2419.5, "ωB97M-V": 2421.8, "Hartree–Fock": 2428.3, "MP2": 2424.0, "CCSD(T)": 2425.1, "ZBL": 2426.0, "Kr–C": 2382.2, "Molière": 2804.2}, {"distance_Å": 0.5, "r²SCAN": 1789.6, "LDA": 1779.3, "PBE0": 1788.3, "ωB97M-V": 1790.5, "Hartree–Fock": 1796.8, "MP2": 1792.5, "CCSD(T)": 1793.6, "ZBL": 1779.9, "Kr–C": 1742.8, "Molière": 2125.8}, {"distance_Å": 0.6, "r²SCAN": 1006.1, "LDA": 998.2, "PBE0": 1005.0, "ωB97M-V": 1006.8, "Hartree–Fock": 1011.2, "MP2": 1007.1, "CCSD(T)": 1008.1, "ZBL": 1009.1, "Kr–C": 980.8, "Molière": 1265.8}, {"distance_Å": 0.7, "r²SCAN": 560.0, "LDA": 554.5, "PBE0": 559.3, "ωB97M-V": 560.6, "Hartree–Fock": 563.9, "MP2": 560.0, "CCSD(T)": 561.2, "ZBL": 602.9, "Kr–C": 581.5, "Molière": 778.6}, {"distance_Å": 0.8, "r²SCAN": 326.2, "LDA": 322.0, "PBE0": 325.9, "ωB97M-V": 326.9, "Hartree–Fock": 330.1, "MP2": 325.8, "CCSD(T)": 327.1, "ZBL": 374.4, "Kr–C": 358.4, "Molière": 489.8}, {"distance_Å": 0.9, "r²SCAN": 198.7, "LDA": 195.4, "PBE0": 198.7, "ωB97M-V": 199.5, "Hartree–Fock": 202.9, "MP2": 198.1, "CCSD(T)": 199.5, "ZBL": 239.6, "Kr–C": 227.5, "Molière": 313.2}, {"distance_Å": 1.0, "r²SCAN": 124.9, "LDA": 122.0, "PBE0": 125.0, "ωB97M-V": 125.6, "Hartree–Fock": 129.2, "MP2": 124.0, "CCSD(T)": 125.5, "ZBL": 157.2, "Kr–C": 147.7, "Molière": 202.8}, {"distance_Å": 1.1, "r²SCAN": 79.81, "LDA": 77.17, "PBE0": 80.01, "ωB97M-V": 80.55, "Hartree–Fock": 84.29, "MP2": 78.73, "CCSD(T)": 80.3, "ZBL": 105.3, "Kr–C": 97.47, "Molière": 132.6}, {"distance_Å": 1.2, "r²SCAN": 51.66, "LDA": 49.21, "PBE0": 51.96, "ωB97M-V": 52.34, "Hartree–Fock": 56.22, "MP2": 50.34, "CCSD(T)": 52.01, "ZBL": 71.91, "Kr–C": 65.18, "Molière": 87.49}, {"distance_Å": 1.3, "r²SCAN": 33.52, "LDA": 31.1, "PBE0": 33.95, "ωB97M-V": 34.26, "Hartree–Fock": 38.42, "MP2": 32.25, "CCSD(T)": 33.86, "ZBL": 49.93, "Kr–C": 44.04, "Molière": 58.11}, {"distance_Å": 1.4, "r²SCAN": 21.54, "LDA": 19.37, "PBE0": 22.07, "ωB97M-V": 22.39, "Hartree–Fock": 26.29, "MP2": 21.11, "CCSD(T)": 22.04, "ZBL": 35.21, "Kr–C": 30.0, "Molière": 38.83}, {"distance_Å": 1.5, "r²SCAN": 13.7, "LDA": 11.8, "PBE0": 14.26, "ωB97M-V": 14.55, "Hartree–Fock": 17.98, "MP2": 13.52, "CCSD(T)": 14.16, "ZBL": 25.19, "Kr–C": 20.58, "Molière": 26.08}, {"distance_Å": 1.6, "r²SCAN": 8.584, "LDA": 6.899, "PBE0": 9.156, "ωB97M-V": 9.409, "Hartree–Fock": 12.44, "MP2": 8.674, "CCSD(T)": 9.045, "ZBL": 18.25, "Kr–C": 14.19, "Molière": 17.59}, {"distance_Å": 1.8, "r²SCAN": 2.904, "LDA": 1.569, "PBE0": 3.413, "ωB97M-V": 3.568, "Hartree–Fock": 5.931, "MP2": 2.799, "CCSD(T)": 3.264, "ZBL": 9.926, "Kr–C": 6.836, "Molière": 8.096}, {"distance_Å": 2.0, "r²SCAN": 0.23, "LDA": -0.778, "PBE0": 0.665, "ωB97M-V": 0.695, "Hartree–Fock": 2.641, "MP2": 0.167, "ZBL": 5.614, "Kr–C": 3.339, "Molière": 3.773}, {"distance_Å": 2.2, "r²SCAN": -0.998, "LDA": -1.795, "PBE0": -0.678, "ωB97M-V": -0.709, "Hartree–Fock": 0.982, "MP2": -1.057, "CCSD(T)": -0.761, "ZBL": 3.277, "Kr–C": 1.649, "Molière": 1.776}, {"distance_Å": 2.4, "r²SCAN": -1.473, "LDA": -2.13, "PBE0": -1.227, "ωB97M-V": -1.29, "Hartree–Fock": 0.147, "MP2": -1.476, "CCSD(T)": -1.261, "ZBL": 1.96, "Kr–C": 0.821, "Molière": 0.843}], "closest_approach": {"about": "The turning point of a head-on collision with that energy in the centre-of-mass frame, by interpolating each method's energies.", "values": [{"energy_eV": 1, "distance_Å": {"r²SCAN": 1.925, "LDA": 1.836, "PBE0": 1.966, "ωB97M-V": 1.97, "Hartree–Fock": 2.197, "MP2": 1.918, "ZBL": 2.674, "Kr–C": 2.343, "Molière": 2.354}, "formulas'_errors_in_%_of_r²SCAN's_distance": {"ZBL": 38.9, "Kr–C": 21.7, "Molière": 22.3}, "of_the_methods_but_Hartree–Fock": {"spread_in_%_of_r²SCAN's_distance": 7.0, "against_ZBL": "all stop the atoms closer together"}}, {"energy_eV": 3, "distance_Å": {"r²SCAN": 1.795, "LDA": 1.728, "PBE0": 1.822, "ωB97M-V": 1.83, "Hartree–Fock": 1.971, "MP2": 1.79, "ZBL": 2.234, "Kr–C": 2.03, "Molière": 2.061}, "formulas'_errors_in_%_of_r²SCAN's_distance": {"ZBL": 24.4, "Kr–C": 13.1, "Molière": 14.8}, "of_the_methods_but_Hartree–Fock": {"spread_in_%_of_r²SCAN's_distance": 5.7, "against_ZBL": "all stop the atoms closer together"}}, {"energy_eV": 10, "distance_Å": {"r²SCAN": 1.568, "LDA": 1.532, "PBE0": 1.58, "ωB97M-V": 1.586, "Hartree–Fock": 1.659, "MP2": 1.569, "CCSD(T)": 1.578, "ZBL": 1.797, "Kr–C": 1.695, "Molière": 1.745}, "formulas'_errors_in_%_of_r²SCAN's_distance": {"ZBL": 14.6, "Kr–C": 8.1, "Molière": 11.3}, "of_the_methods_but_Hartree–Fock": {"spread_in_%_of_r²SCAN's_distance": 3.5, "against_ZBL": "all stop the atoms closer together"}}, {"energy_eV": 30, "distance_Å": {"r²SCAN": 1.325, "LDA": 1.308, "PBE0": 1.329, "ωB97M-V": 1.331, "Hartree–Fock": 1.365, "MP2": 1.317, "CCSD(T)": 1.328, "ZBL": 1.447, "Kr–C": 1.4, "Molière": 1.465}, "formulas'_errors_in_%_of_r²SCAN's_distance": {"ZBL": 9.2, "Kr–C": 5.6, "Molière": 10.5}, "of_the_methods_but_Hartree–Fock": {"spread_in_%_of_r²SCAN's_distance": 1.8, "against_ZBL": "all stop the atoms closer together"}}, {"energy_eV": 100, "distance_Å": {"r²SCAN": 1.049, "LDA": 1.043, "PBE0": 1.05, "ωB97M-V": 1.051, "Hartree–Fock": 1.059, "MP2": 1.047, "CCSD(T)": 1.05, "ZBL": 1.113, "Kr–C": 1.094, "Molière": 1.168}, "formulas'_errors_in_%_of_r²SCAN's_distance": {"ZBL": 6.1, "Kr–C": 4.2, "Molière": 11.3}, "of_the_methods_but_Hartree–Fock": {"spread_in_%_of_r²SCAN's_distance": 0.7, "against_ZBL": "all stop the atoms closer together"}}, {"energy_eV": 300, "distance_Å": {"r²SCAN": 0.816, "LDA": 0.814, "PBE0": 0.816, "ωB97M-V": 0.817, "Hartree–Fock": 0.819, "MP2": 0.816, "CCSD(T)": 0.817, "ZBL": 0.849, "Kr–C": 0.838, "Molière": 0.91}, "formulas'_errors_in_%_of_r²SCAN's_distance": {"ZBL": 4.0, "Kr–C": 2.7, "Molière": 11.4}, "of_the_methods_but_Hartree–Fock": {"spread_in_%_of_r²SCAN's_distance": 0.4, "against_ZBL": "all stop the atoms closer together"}}, {"energy_eV": 1000, "distance_Å": {"r²SCAN": 0.601, "LDA": 0.6, "PBE0": 0.601, "ωB97M-V": 0.601, "Hartree–Fock": 0.602, "MP2": 0.601, "CCSD(T)": 0.601, "ZBL": 0.602, "Kr–C": 0.596, "Molière": 0.648}, "formulas'_errors_in_%_of_r²SCAN's_distance": {"ZBL": 0.1, "Kr–C": -0.8, "Molière": 7.8}, "of_the_methods_but_Hartree–Fock": {"spread_in_%_of_r²SCAN's_distance": 0.3, "against_ZBL": "all stop the atoms closer together"}}, {"energy_eV": 3000, "distance_Å": {"r²SCAN": 0.417, "LDA": 0.4163, "PBE0": 0.4169, "ωB97M-V": 0.417, "Hartree–Fock": 0.4174, "MP2": 0.4171, "CCSD(T)": 0.4172, "ZBL": 0.4176, "Kr–C": 0.4151, "Molière": 0.4382}, "formulas'_errors_in_%_of_r²SCAN's_distance": {"ZBL": 0.1, "Kr–C": -0.5, "Molière": 5.1}, "of_the_methods_but_Hartree–Fock": {"spread_in_%_of_r²SCAN's_distance": 0.2, "against_ZBL": "all stop the atoms closer together"}}]}, "momentum_transfer_cross_section": {"about": "The classical scattering integral of 1 − cos θ over the impact area, at that energy in the centre-of-mass frame, by our own quadrature. A calculated curve counts only where it's positive, so the pair's attraction is left out. The nuclear stopping is the energy that the moving atom loses to one at rest, integrated over the impact area, and so is that area times half its loss in a head-on collision. It's for the elements' mean masses, and leaves out electronic stopping.", "values": [{"energy_eV": 100, "area_Å²": {"r²SCAN": 4.03, "LDA": 3.97, "PBE0": 4.03, "ωB97M-V": 4.04, "Hartree–Fock": 4.13, "MP2": 3.99, "CCSD(T)": 4.03, "ZBL": 4.57, "Kr–C": 4.38, "Molière": 4.92}, "formulas'_errors_in_%_of_r²SCAN's_area": {"ZBL": 13.4, "Kr–C": 8.8, "Molière": 22.3}, "nuclear_stopping": {"V on Ag": {"energy_in_the_laboratory_eV": 147, "eV_Å²": {"r²SCAN": 258.0, "ZBL": 293.0}}, "Ag on V": {"energy_in_the_laboratory_eV": 312, "eV_Å²": {"r²SCAN": 547.0, "ZBL": 620.0}}}}, {"energy_eV": 300, "area_Å²": {"r²SCAN": 2.49, "LDA": 2.48, "PBE0": 2.49, "ωB97M-V": 2.5, "Hartree–Fock": 2.51, "MP2": 2.49, "CCSD(T)": 2.5, "ZBL": 2.73, "Kr–C": 2.66, "Molière": 3.1}, "formulas'_errors_in_%_of_r²SCAN's_area": {"ZBL": 9.4, "Kr–C": 6.7, "Molière": 24.2}, "nuclear_stopping": {"V on Ag": {"energy_in_the_laboratory_eV": 442, "eV_Å²": {"r²SCAN": 480.0, "ZBL": 525.0}}, "Ag on V": {"energy_in_the_laboratory_eV": 935, "eV_Å²": {"r²SCAN": 1020.0, "ZBL": 1110.0}}}}, {"energy_eV": 1000, "area_Å²": {"r²SCAN": 1.38, "LDA": 1.38, "PBE0": 1.38, "ωB97M-V": 1.38, "Hartree–Fock": 1.38, "MP2": 1.38, "CCSD(T)": 1.38, "ZBL": 1.43, "Kr–C": 1.4, "Molière": 1.66}, "formulas'_errors_in_%_of_r²SCAN's_area": {"ZBL": 3.3, "Kr–C": 1.4, "Molière": 20.3}, "nuclear_stopping": {"V on Ag": {"energy_in_the_laboratory_eV": 1472, "eV_Å²": {"r²SCAN": 886.0, "ZBL": 915.0}}, "Ag on V": {"energy_in_the_laboratory_eV": 3117, "eV_Å²": {"r²SCAN": 1880.0, "ZBL": 1940.0}}}}, {"energy_eV": 3000, "area_Å²": {"r²SCAN": 0.721, "LDA": 0.719, "PBE0": 0.721, "ωB97M-V": 0.721, "Hartree–Fock": 0.722, "MP2": 0.722, "CCSD(T)": 0.722, "ZBL": 0.719, "Kr–C": 0.71, "Molière": 0.818}, "formulas'_errors_in_%_of_r²SCAN's_area": {"ZBL": -0.3, "Kr–C": -1.6, "Molière": 13.5}, "nuclear_stopping": {"V on Ag": {"energy_in_the_laboratory_eV": 4417, "eV_Å²": {"r²SCAN": 1390.0, "ZBL": 1380.0}}, "Ag on V": {"energy_in_the_laboratory_eV": 9352, "eV_Å²": {"r²SCAN": 2940.0, "ZBL": 2930.0}}}}]}, "electronic_states": {"about": "In r²SCAN. The screening is the energy as a share of the bare nuclei's repulsion. The spin is the excess of electrons with one spin over those with the other, or 2S. Where S² is well over S(S + 1), the determinant mixes several spin states, and its spin needn't be the true ground state's. Other methods' spins are given where their lowest configuration's differs. A dipole is positive if the second atom's end is. The next configuration's energy is over the lowest's, and is given only where one that was run lies within 1 eV. It has to differ in its numbers of σ, π, δ or φ electrons, or of doubly filled orbitals.", "values": [{"distance_Å": 0.25, "screening": 0.177, "electrons": "28 σ, 28 π, 12 δ, 2 φ", "spin": 2, "S²": 2.0, "highest_filled_level_eV": -1.07, "dipole_D": 0.34, "next_configuration_eV": 0.48, "starts_tried": 19}, {"distance_Å": 0.3, "screening": 0.138, "electrons": "30 σ, 28 π, 12 δ", "spin": 0, "S²": 0.0, "highest_filled_level_eV": -3.93, "dipole_D": 1.2, "starts_tried": 10}, {"distance_Å": 0.35, "screening": 0.108, "electrons": "30 σ, 28 π, 12 δ", "spin": 0, "S²": 0.0, "highest_filled_level_eV": -3.56, "dipole_D": 1.98, "next_configuration_eV": 0.41, "starts_tried": 13}, {"distance_Å": 0.4, "screening": 0.0865, "electrons": "29 σ, 29 π, 12 δ", "spin": 2, "S²": 2.0, "highest_filled_level_eV": -3.79, "dipole_D": 1.44, "next_configuration_eV": 0.35, "starts_tried": 12}, {"distance_Å": 0.45, "screening": 0.07, "electrons": "28 σ, 30 π, 12 δ", "spin": 2, "S²": 2.02, "highest_filled_level_eV": -3.82, "dipole_D": -1.97, "next_configuration_eV": 0.1, "starts_tried": 15}, {"distance_Å": 0.5, "screening": 0.0575, "electrons": "28 σ, 30 π, 12 δ", "spin": 2, "S²": 2.02, "highest_filled_level_eV": -3.62, "dipole_D": -2.01, "next_configuration_eV": 0.29, "starts_tried": 23}, {"distance_Å": 0.6, "screening": 0.0388, "electrons": "30 σ, 29 π, 11 δ", "spin": 2, "S²": 2.01, "highest_filled_level_eV": -3.03, "dipole_D": -3.35, "spin_in_other_methods": {"PBE0": 4, "Hartree–Fock": 4, "MP2": 4, "CCSD(T)": 4}, "next_configuration_eV": 0.06, "starts_tried": 25}, {"distance_Å": 0.7, "screening": 0.0252, "electrons": "30 σ, 30 π, 10 δ", "spin": 4, "S²": 6.02, "highest_filled_level_eV": -3.92, "dipole_D": -2.71, "starts_tried": 25}, {"distance_Å": 0.8, "screening": 0.0168, "electrons": "30 σ, 30 π, 10 δ", "spin": 4, "S²": 6.03, "highest_filled_level_eV": -4.07, "dipole_D": -2.64, "next_configuration_eV": 1.0, "starts_tried": 23}, {"distance_Å": 0.9, "screening": 0.0115, "electrons": "30 σ, 30 π, 10 δ", "spin": 4, "S²": 6.04, "highest_filled_level_eV": -4.23, "dipole_D": -2.91, "starts_tried": 24}, {"distance_Å": 1.0, "screening": 0.00802, "electrons": "30 σ, 30 π, 10 δ", "spin": 4, "S²": 6.05, "highest_filled_level_eV": -4.27, "dipole_D": -3.22, "next_configuration_eV": 0.97, "starts_tried": 24}, {"distance_Å": 1.1, "screening": 0.00564, "electrons": "30 σ, 30 π, 10 δ", "spin": 4, "S²": 6.06, "highest_filled_level_eV": -4.21, "dipole_D": -3.4, "next_configuration_eV": 0.53, "starts_tried": 17}, {"distance_Å": 1.2, "screening": 0.00398, "electrons": "30 σ, 30 π, 10 δ", "spin": 4, "S²": 6.06, "highest_filled_level_eV": -4.06, "dipole_D": -3.69, "next_configuration_eV": 0.06, "starts_tried": 19}, {"distance_Å": 1.3, "screening": 0.0028, "electrons": "31 σ, 29 π, 10 δ", "spin": 4, "S²": 6.01, "highest_filled_level_eV": -3.93, "dipole_D": -1.79, "next_configuration_eV": 0.23, "starts_tried": 20}, {"distance_Å": 1.4, "screening": 0.00194, "electrons": "31 σ, 29 π, 10 δ", "spin": 4, "S²": 6.01, "highest_filled_level_eV": -3.68, "dipole_D": -1.28, "next_configuration_eV": 0.35, "starts_tried": 20}, {"distance_Å": 1.5, "screening": 0.00132, "electrons": "31 σ, 29 π, 10 δ", "spin": 4, "S²": 6.01, "highest_filled_level_eV": -3.79, "dipole_D": -1.21, "next_configuration_eV": 0.33, "starts_tried": 20}, {"distance_Å": 1.6, "screening": 0.000882, "electrons": "31 σ, 29 π, 10 δ", "spin": 4, "S²": 6.02, "highest_filled_level_eV": -3.75, "dipole_D": -1.38, "next_configuration_eV": 0.22, "starts_tried": 22}, {"distance_Å": 1.8, "screening": 0.000336, "electrons": "31 σ, 29 π, 10 δ", "spin": 4, "S²": 6.02, "highest_filled_level_eV": -3.63, "dipole_D": -1.58, "next_configuration_eV": 0.07, "starts_tried": 23}, {"distance_Å": 2.0, "screening": 2.95e-05, "electrons": "31 σ, 30 π, 9 δ", "spin": 4, "S²": 6.03, "highest_filled_level_eV": -3.78, "dipole_D": -1.51, "next_configuration_eV": 0.05, "starts_tried": 22}, {"distance_Å": 2.2, "screening": -0.000141, "electrons": "31 σ, 30 π, 9 δ", "spin": 4, "S²": 6.04, "highest_filled_level_eV": -3.8, "dipole_D": -1.57, "next_configuration_eV": 0.1, "starts_tried": 23}, {"distance_Å": 2.4, "screening": -0.000227, "electrons": "31 σ, 30 π, 9 δ", "spin": 4, "S²": 6.06, "highest_filled_level_eV": -3.86, "dipole_D": -1.68, "next_configuration_eV": 0.11, "starts_tried": 22}]}, "convergence_with_the_basis": [{"distance_Å": 0.4, "r²SCAN_eV": {"double_zeta": 3403.0, "triple_zeta": 3365.2, "quadruple_zeta": 3360.7}, "triple_over_quadruple_in_%": 0.1}, {"distance_Å": 0.8, "r²SCAN_eV": {"double_zeta": 334.9, "triple_zeta": 326.2, "quadruple_zeta": 325.0}, "triple_over_quadruple_in_%": 0.4}, {"distance_Å": 1.3, "r²SCAN_eV": {"double_zeta": 34.05, "triple_zeta": 33.52, "quadruple_zeta": 33.43}, "triple_over_quadruple_in_%": 0.3}, {"distance_Å": 1.8, "r²SCAN_eV": {"double_zeta": 2.873, "triple_zeta": 2.904, "quadruple_zeta": 2.9}, "triple_over_quadruple_in_%": 0.2}], "against_VASP": {"about": "How close VASP's PAW files can come. These are other runs than those above: r²SCAN without spin and with Fermi smearing of 0.3 eV, for the pair and its atoms, so that both codes treat spin and occupations alike. The values are free energies. VASP had its PBE-made files, a cubic box of 11 Å and the stated cutoff. Its error is against PySCF with all electrons, and includes those of its frozen cores, its overlapping spheres, its cutoff and its box, and that of PySCF's basis. The box's reached 3.5% in tests with Cs, at 3 eV. VASP's error is given as a percentage only where the all-electron repulsion is over 3 eV. A null is a run that didn't converge or finish, as VASP's may not where its spheres overlap far.", "values": [{"distance_Å": 0.9, "all_electrons_eV": 197.1, "VASP_eV": {"V and Ag at 400 eV": 59.77, "V_pv and Ag_pv at 400 eV": 247.6, "V_sv_GW and Ag_sv_GW at 900 eV": 265.4}, "error_in_%": {"V and Ag at 400 eV": -69.7, "V_pv and Ag_pv at 400 eV": 25.6, "V_sv_GW and Ag_sv_GW at 900 eV": 34.7}}, {"distance_Å": 1.0, "all_electrons_eV": 123.2, "VASP_eV": {"V and Ag at 400 eV": 36.89, "V_pv and Ag_pv at 400 eV": 149.7, "V_sv_GW and Ag_sv_GW at 900 eV": 152.5}, "error_in_%": {"V and Ag at 400 eV": -70.0, "V_pv and Ag_pv at 400 eV": 21.5, "V_sv_GW and Ag_sv_GW at 900 eV": 23.8}}, {"distance_Å": 1.1, "all_electrons_eV": 77.9, "VASP_eV": {"V and Ag at 400 eV": 23.73, "V_pv and Ag_pv at 400 eV": 91.06, "V_sv_GW and Ag_sv_GW at 900 eV": 88.54}, "error_in_%": {"V and Ag at 400 eV": -69.5, "V_pv and Ag_pv at 400 eV": 16.9, "V_sv_GW and Ag_sv_GW at 900 eV": 13.7}}, {"distance_Å": 1.2, "all_electrons_eV": 49.41, "VASP_eV": {"V and Ag at 400 eV": 16.16, "V_pv and Ag_pv at 400 eV": 56.41, "V_sv_GW and Ag_sv_GW at 900 eV": 53.17}, "error_in_%": {"V and Ag at 400 eV": -67.3, "V_pv and Ag_pv at 400 eV": 14.2, "V_sv_GW and Ag_sv_GW at 900 eV": 7.6}}, {"distance_Å": 1.3, "all_electrons_eV": 31.35, "VASP_eV": {"V and Ag at 400 eV": 11.49, "V_pv and Ag_pv at 400 eV": 35.55, "V_sv_GW and Ag_sv_GW at 900 eV": 32.74}, "error_in_%": {"V and Ag at 400 eV": -63.3, "V_pv and Ag_pv at 400 eV": 13.4, "V_sv_GW and Ag_sv_GW at 900 eV": 4.4}}, {"distance_Å": 1.4, "all_electrons_eV": 19.83, "VASP_eV": {"V and Ag at 400 eV": 8.452, "V_pv and Ag_pv at 400 eV": 22.54, "V_sv_GW and Ag_sv_GW at 900 eV": 20.31}, "error_in_%": {"V and Ag at 400 eV": -57.4, "V_pv and Ag_pv at 400 eV": 13.7, "V_sv_GW and Ag_sv_GW at 900 eV": 2.4}}, {"distance_Å": 1.5, "all_electrons_eV": 12.36, "VASP_eV": {"V and Ag at 400 eV": 6.298, "V_pv and Ag_pv at 400 eV": 14.1, "V_sv_GW and Ag_sv_GW at 900 eV": 12.5}, "error_in_%": {"V and Ag at 400 eV": -49.0, "V_pv and Ag_pv at 400 eV": 14.1, "V_sv_GW and Ag_sv_GW at 900 eV": 1.2}}, {"distance_Å": 1.6, "all_electrons_eV": 7.439, "VASP_eV": {"V and Ag at 400 eV": 4.499, "V_pv and Ag_pv at 400 eV": 8.476, "V_sv_GW and Ag_sv_GW at 900 eV": 7.485}, "error_in_%": {"V and Ag at 400 eV": -39.5, "V_pv and Ag_pv at 400 eV": 13.9, "V_sv_GW and Ag_sv_GW at 900 eV": 0.6}}, {"distance_Å": 1.8, "all_electrons_eV": 1.986, "VASP_eV": {"V and Ag at 400 eV": 1.385, "V_pv and Ag_pv at 400 eV": 2.275, "V_sv_GW and Ag_sv_GW at 900 eV": 1.996}}, {"distance_Å": 2.0, "all_electrons_eV": -0.43, "VASP_eV": {"V and Ag at 400 eV": -0.591, "V_pv and Ag_pv at 400 eV": -0.354, "V_sv_GW and Ag_sv_GW at 900 eV": -0.428}}, {"distance_Å": 2.2, "all_electrons_eV": -1.438, "VASP_eV": {"V and Ag at 400 eV": -1.5, "V_pv and Ag_pv at 400 eV": -1.416, "V_sv_GW and Ag_sv_GW at 900 eV": -1.437}}]}, "notes_on_the_results": {"doubts": ["CCSD(T) isn't given at 2 Å, where it probably missed its lowest state.", "At 1.8, 2 Å a coupled-cluster amplitude is over 0.25, so one determinant describes the pair poorly, and MP2 and CCSD(T) are less sure there."]}, "run_times": ["a free atom's levels in PySCF, in r²SCAN and then Hartree–Fock, to choose its frozen core, 2 runs (1 atoms): 4 to 5 s each on 16 vCPUs (AMD EPYC).", "all-electron runs of a free atom in PySCF: a search of its configurations in r²SCAN, and then LDA, PBE0, ωB97M-V, Hartree–Fock, MP2 and CCSD(T), 2 runs (1 atoms): 135 to 179 s each on 16 vCPUs (AMD EPYC).", "all-electron runs of the pair at each distance in PySCF: a search of its configurations in r²SCAN, and then LDA, PBE0, ωB97M-V, Hartree–Fock, MP2 and CCSD(T) (2 atoms): 6,691 s on 32 vCPUs (AMD EPYC).", "a search of the pair's configurations, in all-electron Hartree–Fock in PySCF (2 atoms): 3,410 s on 16 vCPUs (Intel Xeon).", "all-electron runs of a free atom in PySCF, from each high-spin filling of its s and d orbitals: r²SCAN, LDA, PBE0, ωB97M-V, Hartree–Fock, MP2 and CCSD(T), 2 runs (1 atoms): 34 to 87 s each on 16 vCPUs (AMD EPYC, Intel Xeon).", "all-electron r²SCAN single points without spin in PySCF, of the pair and its atoms (2 atoms): 299 s on 16 vCPUs (Intel Xeon)."]}